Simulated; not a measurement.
{"formula": "NiSnF4", "space_group": "C2", "property": "relaxed structure and formation energy", "method": {"name": "r²SCAN+U+rVV10 (U = 2.4 eV on Ni)", "program": "dft", "known_error": "On oxides and halides with a U in our tests, it missed measured formation enthalpies by 0.03 eV per atom and volumes by 2% on average; but in 131 F-rich crystals, r²SCAN+rVV10, mostly without a U, made every volume smaller than the measured one, by 6% on average. Its competing phases and elements may have used any of our builds. Put on one zero, their energies agreed within 0.13 meV per atom in nine of ten, but about one magnetic run in fifty ended in another state."}, "notes": ["A learned potential took the relaxation's first steps, and DFT finished it. No distortion of lower symmetry was looked for, except any that an order of spins or orbitals brings, so the crystal may be unstable against one.", "The values with spin–orbit coupling rest on a further run, with no atom moved and the spins started along c. All the others leave it out.", "The hull is built from a list of measured and predicted phases of these elements, in the same method. Most of those were relaxed by a learned potential and then loosely by DFT, which in a few left the potential's cell as it was.", "The energies of the metals with a U, and of O₂, F₂ and Cl₂, each have a shift that is fitted to measured formation enthalpies.", "In our tests on fluorides of Cr and Co, the method favoured the metal's higher valence by about 0.2 eV per metal atom, which bears on the energy above the hull.", "A label such as Ni1 counts that element's sites, in the structure's order.", "The formation energy is relative to Ni's fitted energy, grey Sn and F₂'s fitted energy.", "In our tests on five chlorides and bromides, the gap in r²SCAN with a U was up to 1.5 eV too narrow. We have tested no fluoride, whose gap may be several eV too narrow.", "r²SCAN+U+rVV10 can choose the wrong magnetic order, or give one to a crystal that really has none."], "structure": {"cell": {"a": 13.128, "b": 5.446, "c": 4.887, "beta": 109.1}, "sites": [["Ni", "2a", 0, 0, 0], ["Ni", "2b", 0, 0.4713, 0.5], ["Sn", "4c", 0.2127, 0.6195, 0.237], ["F", "4c", 0.057, 0.7301, 0.2949], ["F", "4c", 0.0661, 0.2432, 0.2983], ["F", "4c", 0.1403, 0.455, 0.8318], ["F", "4c", 0.1515, 0.9372, 0.9743]], "relaxed_in": "r²SCAN+U+rVV10 (U = 2.4 eV on Ni)", "before_relaxation": {"source": "a calculated one from the Alexandria database", "space_group": "C2", "cell": {"a": 13.281, "b": 5.587, "c": 4.975, "beta": 109.17}, "sites": [["Ni", "2a", 0, 0, 0], ["Ni", "2b", 0, 0.4701, 0.5], ["Sn", "4c", 0.2153, 0.6279, 0.2312], ["F", "4c", 0.0578, 0.7286, 0.2947], ["F", "4c", 0.0658, 0.2402, 0.3004], ["F", "4c", 0.1428, 0.4576, 0.8245], ["F", "4c", 0.1497, 0.9414, 0.967]]}}, "values": {"formation_energy_eV_per_atom": -2.313, "energy_above_hull_meV_per_atom": 47, "band_gap_eV": 3.35, "gap_is_direct": false, "least_direct_gap_eV": 3.36, "density_g_per_cm3": 5.1, "volume_Å3_per_atom": 13.76, "magnetic_order": "ferrimagnetic", "kind_of_order_is_decided_in_this_method": true, "net_moment_μB_per_formula_unit": 0.0, "formation_energy_with_spin_orbit_eV_per_atom": -2.307, "band_gap_with_spin_orbit_eV": 3.33, "dimensions_of_bonding": 2, "is_polar": true, "nearest_neighbours_Å": {"Ni–F": 1.95, "Sn–F": 2.1}, "neighbours": {"Ni1 and Ni2": "6 F at 1.95 to 2.06 Å [NiF₆ octahedron, angles 78 to 106°]", "Sn": "5 F (3 at 2.10 to 2.24 and 2 at 2.54 to 2.76 Å) [1 more F at 2.89 Å]", "F1": "2 Ni at 2.01 and 2.02 Å (139° apart) and 1 Sn at 2.24 Å", "F2": "2 Ni at 1.95 and 1.96 Å (130° apart)", "F3 and F4": "1 Ni at 2.02 to 2.06 Å and 2 Sn (1 at 2.10 to 2.15 and 1 at 2.54 to 2.76 Å)"}, "shortest_distances_of_other_pairs_Å": {"Ni–Sn": 3.36, "Ni–Ni": 3.54, "Sn–Sn": 3.65}, "lowest_mixture_of_other_formulas": [{"formula": "NiF2", "space_group": "P4_2/mnm", "share_of_atoms": 0.5, "formation_energy_eV_per_atom": -2.294, "structure_is_from": "the Materials Project"}, {"formula": "SnF2", "space_group": "Pbcn", "share_of_atoms": 0.5, "formation_energy_eV_per_atom": -2.426, "structure_is_from": "our own calculations"}], "energy_above_that_mixture_meV_per_atom": 47}, "notes_on_the_results": {"notes": ["Through its 6 F, Ni1 shares edges with 2 Sn, and corners with 4 Ni (Ni–F–Ni 130 to 139°) and 2 Sn. Through its 6 F, Ni2 shares corners with 4 Ni (Ni–F–Ni 130 to 139°) and 6 Sn. Through its 5 F, Sn shares edges with 1 Ni and 2 Sn, and corners with 4 Ni.", "The strongest bonds, judged by their lengths, form layers, and the shortest contact between those is Sn–F at 2.54 Å. The longer bonds between the layers would make it count as three-dimensional if all were about 0.1 Å shorter, so calling it layered says little about how firmly the layers hold.", "Another structure of this formula, one from Alexandria in space group P-1, lies 31 meV per atom below the crystal. That structure has a formation energy of −2.344 eV per atom and 12.9 Å³ per atom, and is listed with 12 atoms in its primitive cell. On its own mesh of k-points, that structure's gap is 3.3 eV in r²SCAN+U+rVV10 (a full calculation may find another magnetic order, and a gap that differs by about 1 eV).", "The SnF₂ in the mixture lies 5 meV per atom below a measured form, which is in space group C2/c (COD 1523455).", "Its opposed Ni moments are equal, as in an antiferromagnet, and it counts as ferrimagnetic only because no symmetry relates their sites.", "Occupations of the d shells' natural orbitals, out of 1 for each spin, with U = 2.4 eV on Ni: Ni1, majority 1.00 × 5 and minority 1.00 × 3, 0.11, 0.09; Ni2, majority 1.00 × 4, 0.99 and minority 1.00 × 3, 0.11, 0.10.", "The band gap is indirect, from the zone-boundary point k = (1, 0, 0) to a point near k = (0.02, 0.31, −0.49). Both edges of the gap belong to the spin of the negative moments. The least direct gap within one spin lies at the zone-boundary point k = (1, 0, 0). Here k is in the reciprocal axes of the conventional cell."]}, "run_times": {"relaxation_and_ground_state": ["The learned potential PET-OMat, first guess at the structure, which DFT may not use (12 atoms): 14 s on 4 vCPUs (Intel Xeon).", "r²SCAN+U+rVV10 single point, 7 runs (12 atoms): from 10 s (60 k-points, light settings) to 32 s (60 k-points, spin-polarised) on 4 vCPUs (AMD EPYC), summing to 2.0 min.", "r²SCAN+U+rVV10 single point, 8 runs (24 atoms, spin-polarised, light settings): from 9 s to 13 s (both of those: 32 k-points) on 16 vCPUs (AMD EPYC), summing to 89 s.", "r²SCAN+U+rVV10 relaxation, 5 runs (spin-polarised): from 18 s (12 atoms, 243 k-points, 2 steps) to 43 s (24 atoms, 120 k-points, 5 steps) on 16 vCPUs (AMD EPYC), summing to 2.2 min.", "r²SCAN+U+rVV10 single point with band energies, 3 runs (12 atoms, 240 k-points, spin-polarised): from 25 s (bands at 15 k-points) to 35 s (bands at 116 k-points) on 16 vCPUs (AMD EPYC), summing to 86 s.", "r²SCAN+U+rVV10 single point with band energies (12 atoms, 48 k-points, bands at 15 k-points, spin-polarised): 20 s on 4 vCPUs (AMD EPYC).", "r²SCAN+U+rVV10+SOC single point with band energies (12 atoms, 48 k-points, bands at 15 k-points): 21 s on 16 vCPUs (AMD EPYC).", "Together these used 99 vCPU-minutes."]}}